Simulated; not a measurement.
{"formula": "FeAlF6", "space_group": "P-31c", "property": "magnetocrystalline anisotropy and orbital moments", "method": {"name": "r²SCAN with spin–orbit coupling, in the projected form, by second variation", "program": "dft", "known_error": "On insulators with first-row d³ or high-spin d⁵ ions in our tests, it missed the measured anisotropy by up to 0.35 meV per magnetic atom. On eight of those in the DFT code, second variation missed by up to 0.13 meV, which was half of that crystal's measured value, and gave the wrong sign for one with a tiny anisotropy. r²SCAN has no unique form for spins that can tilt. On 60 random magnets with small cells, in the DFT code but with older PAW data and coarser k-meshes, the spin–orbit part in its multicollinear form, which we trust less, differed from the projected form's by a median of 21%, and had the other sign for 6. In the projected form, second variation came within 10% of self-consistent runs for 56 of the 58 of those that had both."}, "notes": ["The anisotropy is for 0 K, and includes the dipolar energy. We haven't tested the orbital moments against measurements.", "The remaining notes are on the crystal's structure and ground state.", "In our tests on five chlorides and bromides, the gap in r²SCAN with a U was up to 1.5 eV too narrow. We have tested no fluoride, whose gap may be several eV too narrow.", "r²SCAN+U can choose the wrong magnetic order, or give one to a crystal that really has none."], "caution": "Some of these results are doubtful; see the notes after them.", "values": {"anisotropy_constant_MJ_per_m3": -0.17, "anisotropy_energy_meV_per_magnetic_atom": -0.092, "easy_plane_at_right_angles_to": "c", "direction_is_clear_of_the_known_error": false, "orbital_moments_μB": {"spins along c": {"Fe": 0.01}, "spins along [1 −1 0]": {"Fe": 0.011}}}, "structure": {"cell": {"a": 4.797, "c": 8.834}, "sites": [["Fe", "2c", "1/3", "2/3", 0.25], ["Al", "2b", 0, 0, 0], ["F", "12i", 0.0319, 0.3223, 0.1187]], "relaxed_in": "r²SCAN+U (U = 2.5 eV on Fe)", "starting_structure": "a calculated one from the Alexandria database"}, "ground_state": {"method": "r²SCAN+U", "program": "dft", "energy_above_hull_meV_per_atom": 30, "magnetic_order": "antiferromagnetic"}, "notes_on_the_results": {"notes": ["In the calculated order, spins are parallel out to 4.80 Å, and opposed in all of the Fe–Fe pairs at 5.21 Å and in all at 7.08 Å. The real crystal's pattern can be another.", "Spin–orbit coupling is added to the collinear state by second variation. In r²SCAN the spin moments within atomic spheres are Fe ±4.07, F ±0.09 μB. This calculation leaves out the U, so its moments and gap differ from the ground state's. Without spin–orbit coupling, and on a rough k-mesh, the gap is about 3.2 eV.", "The spins come out lying in the plane at right angles to c. Along c they cost 0.092 meV per magnetic atom more, so K = −0.168 MJ/m³. In our tests on insulators semilocal functionals have missed by as much as this K, so which direction is easiest is in some doubt.", "In meV per magnetic atom, the energy along [1 −1 0] less that along c is made of −0.001 from spin–orbit coupling in second variation and −0.091 from the dipolar fields between the atoms (without a sample's shape). Half the change in each element's spin–orbit energy is Fe +0.012, Al +0.000, F −0.011. That splits what two elements cause together equally between them, and would add up to the first part if second order were exact.", "Orbital moments are means over a site's atoms, projected on orthogonalised (Löwdin) atomic orbitals, in second variation, and positive where parallel to the atom's spin.", "The dipolar part is summed over the spin density of the run without spin–orbit coupling. It leaves out each atom's field on itself, taking an atom to be all the points that lie nearest to it. With touching spheres as the atoms, it would be −0.095 meV per magnetic atom, in place of −0.091.", "In its projected form, r²SCAN sees the spin density only along the direction that is being tested, so a tilt of the spins away from that direction has no exchange field.", "By the DFT code's own check, second variation's spin–orbit part may be off even in sign, through terms of higher order in the coupling or too coarse a k-mesh.", "The finest k-mesh has 600 points, with a smearing of 0.05 eV. The directions are compared by their free energies at that smearing. The PAW data and the cutoff, of 627 eV, are the defaults of the DFT code.", "The remaining notes are on the crystal's structure and ground state.", "Another structure of this formula, one from Alexandria in space group R-3, lies 17 meV per atom below the crystal."]}, "run_times": {"this_property": ["r²SCAN single point (16 atoms, 75 k-points, spin-polarised): 30 s on 4 vCPUs (Intel Xeon).", "NumPy and SciPy, dipolar sum over the spin density: 23 s on 4 vCPUs (Intel Xeon).", "r²SCAN single point with force-theorem magnetic anisotropy, continued from the converged state (16 atoms, 75 k-points, 600-point k-mesh for the non-self-consistent bands, spin-polarised): 4.3 min on 4 vCPUs (Intel Xeon).", "Together these used 21 vCPU-minutes."]}}